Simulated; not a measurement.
{"formula": "Pd8AuAs2", "space_group": "C2/m", "property": "relaxed structure and formation energy", "method": {"name": "r²SCAN", "program": "dft", "known_error": "On alloys and other crystals with few anions or none in our tests, it missed measured formation enthalpies by 0.05 eV per atom and volumes by 1.5% on average. Its competing phases and elements may have used any of our builds. Put on one zero, their energies agreed within 0.13 meV per atom in nine of ten, but about one magnetic run in fifty ended in another state."}, "notes": ["A learned potential took the relaxation's first steps, and DFT finished it. No distortion of lower symmetry was looked for, except any that an order of spins or orbitals brings, so the crystal may be unstable against one.", "The values with spin–orbit coupling rest on a further run, with no atom moved. All the others leave it out.", "The hull is built from a list of measured and predicted phases of these elements, in the same method. Most of those were relaxed by a learned potential and then loosely by DFT, which in a few left the potential's cell as it was.", "In our tests the cohesive energies of 22 transition metals missed by 0.4 eV per atom on average, and a compound carries its elements' errors in proportion.", "The states at the Fermi level are averaged over about 0.1 eV.", "A label such as Pd1 counts that element's sites, in the structure's order.", "The formation energy is relative to fcc Pd (ferromagnetic in r²SCAN, unlike the real metal; the moments lower that metal by about 10 meV per Pd atom), fcc Au and black As (not its usual form).", "Our list of phases has no other structure of this formula, so none was compared."], "structure": {"cell": {"a": 7.406, "b": 11.062, "c": 4.476, "beta": 106.47}, "sites": [["Pd", "4g", 0, 0.2438, 0], ["Pd", "4i", 0.3825, 0, 0.1786], ["Pd", "8j", 0.1958, 0.1253, 0.5932], ["Au", "2a", 0, 0, 0], ["As", "4h", 0, 0.3222, 0.5]], "relaxed_in": "r²SCAN", "before_relaxation": {"source": "a calculated one from the Alexandria database", "space_group": "C2/m", "cell": {"a": 7.47, "b": 11.14, "c": 4.531, "beta": 106.52}, "sites": [["Pd", "4g", 0, 0.2438, 0], ["Pd", "4i", 0.3834, 0, 0.1802], ["Pd", "8j", 0.1964, 0.1253, 0.5943], ["Au", "2a", 0, 0, 0], ["As", "4h", 0, 0.3211, 0.5]]}}, "values": {"formation_energy_eV_per_atom": -0.264, "energy_above_hull_meV_per_atom": 37, "cohesive_energy_eV_per_atom": 4.08, "band_gap_eV": 0.0, "states_at_fermi_level_per_eV_per_atom": 0.41, "unenhanced_sommerfeld_coefficient_mJ_per_K2_per_mol_of_atoms": 0.97, "density_g_per_cm3": 11.32, "volume_Å3_per_atom": 15.98, "magnetic_order": "none", "formation_energy_with_spin_orbit_eV_per_atom": -0.261, "band_gap_with_spin_orbit_eV": 0.0, "states_at_fermi_level_with_spin_orbit_per_eV_per_atom": 0.42, "dimensions_of_bonding": 3, "is_polar": false, "nearest_neighbours_Å": {"Pd–As": 2.4, "Pd–Au": 2.7}, "neighbours": {"Pd1": "2 As at 2.40 Å (138° apart), 1 Au at 2.70 Å and 8 Pd at 2.86 to 3.13 Å", "Pd2": "2 As at 2.45 Å, 8 Pd at 2.68 to 3.13 Å and 1 Au at 2.72 Å", "Pd3": "2 As at 2.47 and 2.58 Å, 8 Pd at 2.77 to 3.06 Å and 2 Au at 2.97 and 2.98 Å", "Au": "12 Pd at 2.70 to 2.98 Å [cuboctahedron]", "As": "8 Pd at 2.40 to 2.58 Å [AsPd₈ square antiprism]"}, "lowest_mixture_of_other_formulas": [{"formula": "Pd5AuAs", "space_group": "P4/mmm", "share_of_atoms": 0.636, "formation_energy_eV_per_atom": -0.263, "structure_is_by_analogy": true}, {"formula": "Pd3As", "space_group": "I-4", "share_of_atoms": 0.364, "formation_energy_eV_per_atom": -0.368, "structure_is_from": "the Materials Project"}], "energy_above_that_mixture_meV_per_atom": 37}, "notes_on_the_results": {"notes": ["No lower state came from starting with parallel spins."]}, "run_times": {"relaxation_and_ground_state": ["The learned potential PET-MAD, first guess at the structure, which DFT may not use (11 atoms): 15 s on 4 vCPUs (AMD EPYC).", "r²SCAN single point, 2 runs (11 atoms): 22 s (54 k-points, spin-polarised) and 23 s (200 k-points, light settings) on 4 vCPUs (Intel Xeon).", "r²SCAN single point, 3 runs (11 atoms): from 7 s (200 k-points, spin-polarised, light settings) to 15 s (540 k-points) on 16 vCPUs (AMD EPYC), summing to 29 s.", "r²SCAN relaxation (11 atoms, 224 k-points, 5 steps): 37 s on 16 vCPUs (Intel Xeon).", "r²SCAN single point with band energies (11 atoms, 288 k-points, bands at 382 k-points): 22 s on 16 vCPUs (AMD EPYC).", "r²SCAN single point with density of states (11 atoms, 135 k-points, 1,080-point k-mesh for the density of states): 10 s on 16 vCPUs (AMD EPYC).", "r²SCAN+SOC single point with density of states (11 atoms, 135 k-points, 1,080-point k-mesh for the density of states): 83 s on 16 vCPUs (Intel Xeon).", "Together these used 52 vCPU-minutes."]}}